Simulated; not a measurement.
{"formula": "ScInSn2", "space_group": "P4/mmm", "property": "Bader charges", "method": {"name": "r²SCAN, with Bader's analysis of the density", "program": "our DFT code", "known_error": "In our tests on over 100 crystals, our DFT code's and VASP's mean charges of an element differed by 0.01 e in the median, and by about 0.3 e at most, in perchlorates, where our DFT code's match a calculation with all the electrons."}, "notes": ["A Bader charge is not an oxidation state: in a salt it's usually smaller, and in an alloy it also counts how the atoms share the space.", "Our own script averages the atoms' charges, and gives any maximum of the density on a bond between two like atoms of a non-metal or metalloid to those atoms.", "Electrons between the atoms, as in an electride, count as an atom's unless the density has a maximum there.", "The values leave out spin–orbit coupling.", "The remaining notes are on the crystal's structure and ground state.", "r²SCAN puts grey tin, the reference for Sn, about 0.1 eV per atom too far below white tin, the metal (against the real difference in Mehl et al., arXiv:2010.07168). So a metal's formation energy can be about 0.1 eV too high for each Sn atom, as our fit to measured intermetallics also finds, with a wide scatter. That changes its energy above the hull only where elemental Sn is a competing phase."], "values": {"mean_charges_e": {"Sc": 1.43, "In": -0.24, "Sn": -0.6}, "mean_basin_volumes_Å3": {"Sc": 13.4, "In": 24.8, "Sn": 28.5}}, "structure": {"cell": {"a": 4.659, "c": 4.382}, "sites": [["Sc", "1a", 0, 0, 0], ["In", "1c", 0.5, 0.5, 0], ["Sn", "2e", 0, 0.5, 0.5]], "relaxed_in": "r²SCAN", "starting_structure": "a calculated one from the Alexandria database"}, "ground_state": {"method": "r²SCAN", "program": "our DFT code", "energy_above_hull_meV_per_atom": 83, "magnetic_order": "none"}, "run_times": {"this_property": ["Our DFT code, r²SCAN single point with Bader charges (4 atoms, 2,156 k-points): 29 s on 4 vCPUs (Intel Xeon)."]}}